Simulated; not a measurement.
{"formula": "Pt5Al3", "space_group": "Pbam", "property": "Seebeck coefficient against doping and temperature", "of": {"carriers": "holes"}, "method": {"name": "Boltzmann equation at a constant relaxation time, on r²SCAN's bands with spin–orbit coupling", "program": "The DFT code and BoltzTraP2 26.3.1", "known_error": "In our tests on six undoped semimetals at 300 K, it had the wrong sign in four, and missed the measured coefficients by 9 to 177 μV/K. In later tests with the DFT code on ScAs and WSi₂, whose bands overlap by over 1 eV, it had the right signs, and missed their small coefficients by up to 7 μV/K. Our only test on a doped crystal whose bands overlap by over 0.1 eV in r²SCAN was Cu₃SbSe₄, which is really a semiconductor, and there it missed measured coefficients by up to 340 μV/K."}, "notes": ["Each mass is that of one parabolic band with as many holes and the same conductivity or Seebeck coefficient. Those are of the holes alone, and count the undoped crystal's own among them. The Seebeck mass is null where no such band was found.", "The values without an axis are for grains of all orientations side by side.", "While one sign of carrier conducts, the coefficient depends on how the relaxation time changes with energy, and not on its length. The second set of values has scattering in proportion to the density of states, which in doped crystals missed measurements by more, nearly always falling short, and sometimes had the wrong sign. Among undoped semimetals it had the measured sign in CoSi, NbP, NbAs, TaAs and ScAs, but on r²SCAN's bands not in Fe₂VAl.", "Doping only moves the Fermi level in the static crystal's bands, which is crude at 10²¹ per cm³. Phonon drag and polarons are left out, and whether the crystal can be so doped or so heated isn't calculated."], "caution": "Some of these results are doubtful; see the notes after them.", "values": {"seebeck_coefficient_microvolt_per_K": null}, "structure": {"cell": {"a": 5.423, "b": 10.797, "c": 3.97}, "sites": [["Pt", "2a", 0, 0, 0], ["Pt", "4g", 0.0692, 0.2686, 0], ["Pt", "4h", 0.2076, 0.6073, 0.5], ["Al", "2c", 0, 0.5, 0], ["Al", "4h", 0.1834, 0.8606, 0.5]], "relaxed_in": "r²SCAN", "starting_structure": "a calculated one from the Materials Project"}, "ground_state": {"method": "r²SCAN", "program": "dft", "energy_above_hull_meV_per_atom": 0, "magnetic_order": "none"}, "notes_on_the_results": {"notes": ["The interpolation misses further points by about 16 meV, which is more than our check allows. So the figures are only a guide, and aren't counted as this crystal's values.", "The undoped crystal's own electrons and holes change the coefficient by 10 μV/K or more up to 10²¹ per cm³ at 300 K, up to 10²¹ at 600 K and up to 10²¹ at 900 K, and the second set's often at heavier doping and lower temperature too. Those values, of which some even have their sign reversed, hang on the overlap, and on giving electrons and holes the same relaxation time.", "The bands have an overlap of 2.55 eV, against an overlap of 2.64 eV without spin–orbit coupling. A narrow gap or an overlap can change much with the method, and these results with it.", "Within 0.3 eV of their top, the valence bands have maxima at a point near k = (0.5, 0.5, 0.12) (2 valleys). Here k is in the reciprocal axes of the conventional cell. Valleys with a barrier of under 15 meV between them count as one.", "BoltzTraP2 interpolated the bands from 765 k-points that symmetry leaves distinct, and misses further points in and around the overlap by about 16 meV.", "If the real crystal has a gap, even HSE06 may leave it too narrow or closed, since the structure was relaxed without one, which can move the bonds that set it.", "The undoped values hang on the overlap, and the coefficient above all on the assumption that electrons and holes have the same relaxation time. At 300, 600 and 900 K the two sets disagree even in its sign, so the bands alone don't settle it.", "No doping that was calculated gives the coefficient the carriers' own sign, so they have no power factor."]}, "run_times": {"this_property": ["r²SCAN+SOC single point with band energies, 7 runs (16 atoms, 216 k-points): from 38 s (bands at 42 k-points) to 63 s (bands at 118 k-points) on 16 vCPUs (AMD EPYC), summing to 6.7 min.", "BoltzTraP2, band interpolation and Boltzmann transport (16 atoms, 19 bands, 765 irreducible k-points): 24 s on 4 vCPUs (Intel Xeon).", "BoltzTraP2, band interpolation and search for valleys (16 atoms, 19 bands, 765 irreducible k-points): 16 s on 4 vCPUs (Intel Xeon).", "Together these used 1.8 vCPU-hours."]}}